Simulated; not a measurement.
{"formula": "CaZr(PO4)2", "space_group": "C2/m", "property": "Bader charges", "method": {"name": "r²SCAN, with Bader's analysis of the density", "program": "our DFT code", "known_error": "In our tests on over 100 crystals, our DFT code's and VASP's mean charges of an element differed by 0.01 e in the median, and by about 0.3 e at most, in perchlorates, where our DFT code's match a calculation with all the electrons."}, "notes": ["Sites are numbered by element in the order of the structure's list, and are given only where an element's atoms differ by 0.05 e or more.", "A Bader charge is not an oxidation state: in a salt it's usually smaller, and in an alloy it also counts how the atoms share the space.", "Our own script averages the atoms' charges, and gives any maximum of the density on a bond between two like atoms of a non-metal or metalloid to those atoms.", "The remaining notes are on the crystal's structure and ground state.", "The gap in r²SCAN is typically 20 to 30% too narrow, by our tests."], "caution": "The crystal's structure or ground state is in some doubt; see the notes after the results.", "structure": {"cell": {"a": 8.202, "b": 5.353, "c": 7.196, "beta": 90.29}, "sites": [["Ca", "2a", 0, 0, 0], ["Zr", "2c", 0, 0, 0.5], ["P", "4i", 0.3578, 0, 0.7379], ["O", "4i", 0.2404, 0, 0.5706], ["O", "4i", 0.2755, 0, 0.923], ["O", "8j", 0.033, 0.2628, 0.2831]], "relaxed_in": "r²SCAN", "starting_structure": "a calculated one from the Open Quantum Materials Database"}, "values": {"mean_charges_e": {"Ca": 1.7, "Zr": 2.8, "P": 3.89, "O": -1.53}, "charges_of_unlike_sites_e": {"O1": -1.51, "O2": -1.57, "O3": -1.53}, "mean_basin_volumes_Å3": {"Ca": 12.7, "Zr": 10.1, "P": 2.8, "O": 16.1}}, "ground_state": {"method": "r²SCAN", "program": "our DFT code", "energy_above_hull_meV_per_atom": 42, "magnetic_order": "none"}, "notes_on_the_results": {"notes": ["The remaining notes are on the crystal's structure and ground state.", "The crystal lies 42 meV per atom above another structure of this formula, one from the Materials Project in space group Pnma."]}, "run_times": {"this_property": ["Our DFT code, r²SCAN single point with Bader charges (12 atoms, 240 k-points): 20 s on 4 vCPUs (AMD EPYC)."]}}